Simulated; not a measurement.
{"formula": "Fe3NbV2(PO4)6", "space_group": "R3", "property": "refractive index and optical absorption", "method": {"name": "r²SCAN+U by independent particles, moved to HSE06's gap, without excitons, local fields, phonons or spin–orbit coupling", "program": "dft", "known_error": "We have no test on magnets, and in our tests on 54 other crystals with direct gaps over 1.2 eV, it missed the refractive index measured below the gap by 3% on average."}, "notes": ["In a magnet one shift for all transitions is crude, and those within an ion's own shell, which colour many such crystals, are missing.", "HSE06 can hold up moments and open a false gap in a compound that is really a metal, as many with one d electron or a mixed valence are.", "The onsets share the error of HSE06's gap. In our tests on 44 magnetic insulators of 3d metals, HSE06 missed the measured gap, mostly an edge of absorption, by 0.7 eV on average, and was usually too wide.", "The remaining notes are on the crystal's structure and ground state.", "In our tests on oxides, the gap in r²SCAN with a U missed measured ones by 0.5 eV on average, and was about as often too wide as too narrow.", "r²SCAN+U can choose the wrong magnetic order, or give one to a crystal that really has none."], "structure": {"cell": {"a": 8.615, "c": 20.701}, "sites": [["Fe", "3a", 0, 0, 0], ["Fe", "3a", 0, 0, 0.2115], ["Fe", "3a", 0, 0, 0.4976], ["Nb", "3a", 0, 0, 0.7111], ["V", "3a", 0, 0, 0.3555], ["V", "3a", 0, 0, 0.8568], ["P", "9b", -0.0002, 0.2982, 0.6019], ["P", "9b", 0.0039, 0.7107, 0.1051], ["O", "9b", 0.0114, 0.1944, 0.6626], ["O", "9b", 0.0113, 0.8305, 0.7774], ["O", "9b", 0.0219, 0.1866, 0.2808], ["O", "9b", 0.1359, 0.6664, 0.8332], ["O", "9b", 0.1393, 0.4662, 0.2095], ["O", "9b", 0.1447, 0.6795, 0.7111], ["O", "9b", 0.1659, 0.4854, 0.5973], ["O", "9b", 0.1685, 0.6872, 0.0968]], "relaxed_in": "r²SCAN+U (U = 2.5 eV on Fe and 1 eV on V)", "starting_structure": "a calculated one from the Alexandria database"}, "values": {"refractive_index_at_long_wavelengths": 1.9, "electronic_permittivity": 3.59, "refractive_index_at_589_nm": 1.75, "refractive_index_at_589_nm_by_polarisation": {"across c": 1.87, "along c": 1.49}, "birefringence_at_long_wavelengths": 0.205, "birefringence_at_589_nm": 0.378, "abbe_number": null, "onset_of_direct_absorption_at_1_per_μm_eV": 1.76, "onset_above_band_gap_eV": 0.15, "onset_of_direct_absorption_at_10_per_μm_eV": 1.87, "direct_absorption_at_589_nm_per_μm": 0.59, "efficiency_of_an_ideal_solar_cell_0.5_μm_thick_by_direct_absorption_percent": 21.2}, "ground_state": {"method": "r²SCAN+U", "program": "dft", "energy_above_hull_meV_per_atom": 59, "magnetic_order": "ferrimagnetic"}, "notes_on_the_results": {"notes": ["Every transition is moved up by 0.80 eV, which makes the least direct gap 1.63 eV, as in HSE06. The band gap in HSE06 is 1.60 eV, and without phonons nothing is absorbed between the two.", "The transition across r²SCAN+U's least direct gap, at Γ, is forbidden or nearly so: its Kane energy 2|p|²/m is under 0.01 eV. No transition at that point up to 3.0 eV higher has a mean Kane energy of 1 eV.", "The polarisations' onsets lie close together: their spread, from where one reaches 1 per μm to where all do, is 0.01 eV.", "Up to 9 eV, the mean ε₂, smoothed by 0.1 eV, has peaks of 2.0 at 1.9 eV, 1.1 at 2.6 eV and 2.6 at 5.2 eV.", "Light of 589 nm lies above the direct gap, so the index there is the real part of a complex one, which we haven't tested and which can change fast with the wavelength. The mean index doesn't rise from 656 nm to 486, where it is 2.39 and 1.93, so it has no Abbe number.", "Sunlight (AM1.5G) offers 25.3 mA/cm² above the band gap of 1.60 eV, of which a film 500 nm thick on a mirror, with no reflection at its front, absorbs 17.7. With only the radiative loss of a perfect absorber with that gap, a film's efficiency would be 21.2%."]}, "run_times": {"this_property": ["HSE06 single point with band energies (36 atoms, 16 k-points, bands at 2 k-points, spin-polarised): 3.1 min on 16 vCPUs (AMD EPYC).", "r²SCAN+U single point with independent-particle optics (36 atoms, 128 k-points, 262 bands, k·p interpolation between the k-points, spin-polarised): 2.7 min on 16 vCPUs (AMD EPYC).", "r²SCAN+U single point with independent-particle optics (36 atoms, 128 k-points, 1 k-point for the optics, 75 empty bands, spin-polarised): 4.6 min on 16 vCPUs (AMD EPYC).", "Together these used 2.8 vCPU-hours."]}}